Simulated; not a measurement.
{"formula": "Mg4IrCu2", "space_group": "R-3m", "property": "optical response and colour of a metal", "method": {"name": "r²SCAN", "program": "dft", "known_error": "In our tests on 21 metals, its reflectance near 633 nm missed the measured one by 4 percentage points in the median, but by 19 to 28 in copper, TiN and AuAl₂, and in an earlier test by 38 in VN."}, "notes": ["The spectrum is that of independent particles, without local fields or spin–orbit coupling. The free electrons' damping isn't calculated, but taken as 0.1 eV. The transitions between bands are smeared by 0.1 eV, and their lifetimes, which would smooth peaks and dips, are left out.", "A reflectance is a flat surface's at normal incidence, and the colour is that of its mirror reflection in daylight. They and ε are means over polarisations. The film is free-standing and has that mean ε, and the sunlight is AM1.5G. The sphere is far smaller than the wavelength, and a value for a range is a mean over photon energy. The dip is the lowest clear local minimum from 390 to 750 nm, and its place is only rough.", "r²SCAN puts the filled d bands of Cu too high, so any transitions from them begin too low, in a true metal by some tenths of an eV.", "The lowest plasmon is taken as the first energy at which ε₁ rises through zero with an ε₂ under 2, or under 5 if that zero is sharp. The strongest peak of energy loss can lie far higher. Over 8 eV ε₁ often grazes zero, so the plasmon can be many eV wide, and another zero could have counted. Its energy hasn't been tested against measurement."], "structure": {"cell": {"a": 4.382, "c": 21.231}, "sites": [["Mg", "6c", 0, 0, 0.1273], ["Mg", "6c", 0, 0, 0.3786], ["Ir", "3a", 0, 0, 0], ["Cu", "6c", 0, 0, 0.2573]], "relaxed_in": "r²SCAN", "starting_structure": "a calculated one from the Alexandria database"}, "values": {"unscreened_plasma_energy_of_free_electrons_eV": 5.52, "least_unscreened_plasma_energy_over_polarisations_eV": 4.89, "polarisation_of_plasmon_and_onset": "across c", "lowest_plasmon_eV": 12.18, "interband_onset_eV": null, "reflectance_percent": {"450 nm": 66, "550 nm": 64, "633 nm": 56, "650 nm": 56}, "permittivity_at_633_nm": {"ε1": -3.2, "ε2": 18}, "dip_in_reflectance": {"wavelength_nm": 670, "reflectance_percent": 55}, "interband_ε2": {"0.5 eV": 58, "0.75 eV": 42, "1 eV": 23, "1.25 eV": 20, "1.5 eV": 19, "2 eV": 19, "3 eV": 7.2, "5 eV": 4.0}, "plasmonic_quality_−ε1/ε2_at_633_nm": 0.18, "colour_CIELAB": {"L*": 84, "a*": -6, "b*": -2, "C*": 7}, "sunlight_absorbed_by_an_opaque_piece_percent": 33, "daylight_through_a_10_nm_film_percent": 21, "width_of_hyperbolic_range_eV": 0.0, "absorption_of_a_small_sphere_in_water_um2_per_um3": {"400 to 700 nm": 20, "700 to 1350 nm": 6.1}, "mean_interband_ε2_from_800_to_2500_nm": 30}, "ground_state": {"method": "r²SCAN", "program": "dft", "energy_above_hull_meV_per_atom": 99, "magnetic_order": "none"}, "notes_on_the_results": {"notes": ["The free electrons' plasma energy is 5.52 eV (5.8 across c and 4.9 along c). The plasmon is given for light polarised across c, where the crystal conducts best. With the transitions between bands, the lowest plasmon lies at 12.18 eV, where that polarisation's ε₁ rises through zero and ε₂, with the free electrons' part, is 1.1.", "Up to 8 eV, the mean ε₂ of the transitions between bands has a local peak of 21 at 2.2 eV. For light polarised across c, the ε₂ of the transitions between bands is already over 1 at 0.3 eV, the lowest energy that is looked at, so no onset is given. A clear window, in which it stays under 1 just above the plasmon, is looked for only where the plasmon lies under 5 eV.", "At 633 nm, by axis, ε is −6.7 + 19i across c and 3.7 + 16i along c. Depending on the polarisation, it reflects 61% across c and 47% along c, a contrast of 14 points.", "The absorption of a small sphere of it in water has no strong, clear peak between 0.5 and 5 eV, but rises to 117 μm² per μm³ by 5 eV. The sphere's plasmon needs ε₁ near −3.5 and a small ε₂.", "From 1.78 eV to 2.18 eV, ε₁ is negative for one polarisation and positive for another. But to count as hyperbolic it has to be larger in size than ε₂ in both, and no such range is 0.05 eV wide. Within that stretch it comes nearest at 1.92 eV, where ε is −6.9 + 19i across c and 3.5 + 15i along c."]}, "run_times": {"this_property": ["r²SCAN single point with independent-particle optics (7 atoms, 500 k-points, 90 bands, k·p interpolation between the k-points): 74 s on 4 vCPUs (Intel Xeon)."]}}